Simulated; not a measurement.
{"formula": "Ba2GeTe2Se2", "space_group": "P2_1/m", "property": "band gap under pressure", "method": {"name": "r²SCAN+rVV10, from cells of slightly less and more volume with the shape and atoms relaxed, at 0 K", "program": "dft", "known_error": "In our tests of r²SCAN on nine mostly stiff crystals without moments, the gap's dE/d ln V was on average 1.0 eV from the measured one and its dE/dP 7 meV per GPa, though a soft crystal's error per GPa can be many times that."}, "notes": ["The slopes leave out spin–orbit coupling, which can change them.", "The remaining notes are on the crystal's structure and ground state.", "Without spin–orbit coupling, a narrow gap in r²SCAN+rVV10 of a compound of Sb, Te, Hg or Tl can be too wide as well as too narrow.", "With spin–orbit coupling a gap in r²SCAN+rVV10 is usually too narrow, so it needn't be nearer the real one than the gap without."], "structure": {"cell": {"a": 7.429, "b": 7.211, "c": 9.296, "beta": 108.36}, "sites": [["Ba", "2e", 0.219, 0.25, 0.0546], ["Ba", "2e", 0.2292, 0.25, 0.5568], ["Ge", "2e", 0.7856, 0.25, 0.1989], ["Te", "2e", 0.6062, 0.25, 0.3955], ["Te", "2e", 0.6144, 0.25, 0.9112], ["Se", "4f", 0.0039, 0.0041, 0.7458]], "relaxed_in": "r²SCAN+rVV10", "starting_structure": "a calculated one from the Materials Project"}, "values": {"gap_slope_with_pressure_meV_per_GPa": null, "gap_slope_with_log_volume_eV": null, "least_direct_gap_slope_with_log_volume_eV": 1.51, "hydrostatic_bulk_modulus_GPa": 29.8}, "ground_state": {"method": "r²SCAN+rVV10", "program": "dft", "energy_above_hull_meV_per_atom": 0, "band_gap_eV": 1.11, "band_gap_with_spin_orbit_eV": 1.0, "magnetic_order": "none"}, "notes_on_the_results": {"notes": ["With 2% less and more volume (steps of 0.02 in ln V), and the shape and atoms relaxed, the pressure changes by +0.63 and −0.57 GPa, which is a bulk modulus of 29.8 GPa. Each 1% of volume changes a by 0.41%, b by 0.31% and c by 0.26%, and the angles too.", "The r²SCAN+rVV10 gap changes by −51 meV when squeezed and by +39 meV when stretched. Those make no single slope, as the bottom of the conduction bands moves to another k-point when squeezed. The squeezed side alone gives a dE/d ln V of 2.56 eV and the stretched side 1.96, and neither counts as a result.", "The least direct gap changes by −32 meV when squeezed and by +29 meV when stretched, so its dE/d ln V is 1.51 eV and its dE/dP is −50.5 meV per GPa."]}, "run_times": {"this_property": ["r²SCAN+rVV10 relaxation in a fixed cell, 7 runs (14 atoms, 90 k-points): from 21 s (3 steps) to 43 s (6 steps) on 16 vCPUs (AMD EPYC), summing to 3.4 min.", "r²SCAN+rVV10 single point with band energies, 3 runs (14 atoms, 24 k-points): from 9 s (bands at 33 k-points) to 12 s (bands at 42 k-points) on 16 vCPUs (AMD EPYC), summing to 31 s.", "Together these used 62 vCPU-minutes."]}}